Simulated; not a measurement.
{"formula": "HgGe(PO4)2", "space_group": "C2/m", "property": "Bader charges", "method": {"name": "r²SCAN, with Bader's analysis of the density", "program": "our DFT code", "known_error": "In our tests on over 100 crystals, our DFT code's and VASP's mean charges of an element differed by 0.01 e in the median, and by about 0.3 e at most, in perchlorates, where our DFT code's match a calculation with all the electrons."}, "notes": ["Sites are numbered by element in the order of the structure's list, and are given only where an element's atoms differ by 0.05 e or more.", "A Bader charge is not an oxidation state: in a salt it's usually smaller, and in an alloy it also counts how the atoms share the space.", "Our own script averages the atoms' charges, and gives any maximum of the density on a bond between two like atoms of a non-metal or metalloid to those atoms.", "The values leave out spin–orbit coupling.", "The remaining notes are on the crystal's structure and ground state.", "The gap in r²SCAN is typically 20 to 30% too narrow, by our tests."], "values": {"mean_charges_e": {"Hg": 1.24, "Ge": 2.71, "P": 3.9, "O": -1.47}, "charges_of_unlike_sites_e": {"O1": -1.5, "O2": -1.39, "O3": -1.49}, "mean_basin_volumes_Å3": {"Hg": 21.4, "Ge": 5.7, "P": 2.8, "O": 14.3}}, "structure": {"cell": {"a": 7.988, "b": 5.127, "c": 7.398, "beta": 96.79}, "sites": [["Hg", "2a", 0, 0, 0], ["Ge", "2c", 0, 0, 0.5], ["P", "4i", 0.3342, 0, 0.2992], ["O", "4i", 0.2192, 0, 0.4483], ["O", "4i", 0.2475, 0, 0.1034], ["O", "8j", 0.0517, 0.2552, 0.682]], "relaxed_in": "r²SCAN", "starting_structure": "a calculated one, made by putting other elements into a structure from the Materials Project or the Crystallography Open Database and relaxing it with the learned potential PET-OMat"}, "ground_state": {"method": "r²SCAN", "program": "our DFT code", "energy_above_hull_meV_per_atom": 0, "magnetic_order": "none"}, "notes_on_the_results": {"notes": ["The basins leave out 2% of the cell, where the density is under 0.001 electrons per bohr³."]}, "run_times": {"this_property": ["Our DFT code, r²SCAN single point with Bader charges (12 atoms, 256 k-points): 34 s on 4 vCPUs (Intel Xeon)."]}}